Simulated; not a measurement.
{"formula": "Mg2V2O7", "space_group": "P2_1/c", "property": "lattice thermal conductivity", "of": {"temperature_K": 600}, "method": {"name": "the phonons' Boltzmann equation with three-phonon, four-phonon and isotope scattering, and wave-like tunnelling between branches, on forces from r²SCAN", "program": "The DFT code, phono3py 4.13 and FourPhonon 1.3, with our own scripts for the force constants", "known_error": "In our test of r²SCAN near 300 K on 44 crystals that are bonded in three dimensions, it lay typically 13% above single crystals' measured values and 50% above polycrystals', and one in ten was off by a factor of 2."}, "notes": ["The conductivity is a mean over directions, for the perfect lattice as it is at 0 K, whether or not that survives to this temperature.", "The force constants were fitted to the forces in 70 randomly displaced supercells, with Born charges found by perturbation theory with r²SCAN.", "The strongest bonds set the cubic forces' share, which says little of a loosely held atom.", "The carriers' medians are weighted by the heat that each mode carries, and that of the free path needn't be the product of the other two. These medians follow whichever modes still carry the heat, so more scattering can raise them.", "Branches are counted from the lowest at each wavevector.", "The phonons' mesh has 125 wavevectors, and a listed mode's share of the heat is that of all its equivalent wavevectors together. The modes nearest Γ also stand for the longer waves that the mesh misses, so their shares, and those of the lowest frequencies, depend on the mesh.", "Tunnelling between branches is in the conductivity, and is left out of the shares of the heat and of the medians.", "An element's sites are numbered in the order in which the structure lists them.", "Wavevectors q are in the reciprocal axes of the conventional cell.", "The remaining notes are on the crystal's structure and ground state.", "In our tests on thirteen oxides of pentavalent V, the gap in r²SCAN was from 13% narrower than the measured one to 30% wider, and more often wider."], "values": {"conductivity_W_per_m_K": 3.6, "conductivity_by_axis_W_per_m_K": {"a": 3.4, "b": 3.8, "c": 3.5}, "principal_conductivities_W_per_m_K": [3.2, 3.8, 3.8], "isotopically_pure_conductivity_W_per_m_K": 3.6, "conductivity_in_100_nm_grains_W_per_m_K": 2.9, "conductivity_by_axis_within_one_100_nm_grain_W_per_m_K": {"a": 2.9, "b": 3.1, "c": 2.7}, "frequency_below_which_heat_is_carried_in_100_nm_grains_cm-1": {"50%": 82, "90%": 209}, "percent_of_heat_by_the_lowest_three_branches_in_100_nm_grains": 67, "lattice_thermal_diffusivity_mm2_per_s": 1.1, "isochoric_heat_capacity_MJ_per_m3_K": 3.19, "heat_carriers": {"median_free_path_nm": 21, "median_speed_km_per_s": 3.8, "median_lifetime_ps": 4.4, "percent_of_heat_capacity_that_carries_half_the_heat": 0.5}, "frequency_below_which_heat_is_carried_cm-1": {"50%": 74, "90%": 171}, "percent_of_heat_by_frequency_cm-1": {"0 to 50": 28, "50 to 100": 48, "100 to 150": 13, "150 to 200": 4, "200 to 250": 2, "250 to 300": 2, "over 300": 4}, "percent_of_heat_by_branch": {"1": 26, "2": 30, "3": 18, "4": 5, "5": 4, "6": 1, "7 to 132": 17}, "modes_that_carry_the_most_heat": [{"branch": 1, "at": "q = (0, 0, 1/5)", "equivalent_wavevectors": 2, "frequency_cm-1": 27, "speed_km_per_s": 3.8, "lifetime_ps": 44, "percent_of_heat": 4.3}, {"branch": 2, "at": "q = (0, 1/5, 0)", "equivalent_wavevectors": 2, "frequency_cm-1": 35, "speed_km_per_s": 4.3, "lifetime_ps": 28, "percent_of_heat": 4.0}, {"branch": 2, "at": "q = (1/5, 0, 0)", "equivalent_wavevectors": 2, "frequency_cm-1": 42, "speed_km_per_s": 4.0, "lifetime_ps": 22, "percent_of_heat": 3.7}, {"branch": 1, "at": "q = (0, 1/5, 0)", "equivalent_wavevectors": 2, "frequency_cm-1": 32, "speed_km_per_s": 4.0, "lifetime_ps": 27, "percent_of_heat": 3.5}, {"branch": 2, "at": "q = (0, 0, 1/5)", "equivalent_wavevectors": 2, "frequency_cm-1": 31, "speed_km_per_s": 4.2, "lifetime_ps": 28, "percent_of_heat": 3.4}, {"branch": 3, "at": "q = (0, 1/5, 1/5)", "equivalent_wavevectors": 4, "frequency_cm-1": 78, "speed_km_per_s": 6.7, "lifetime_ps": 4.4, "percent_of_heat": 2.7}, {"branch": 3, "at": "q = (1/5, 1/5, 0)", "equivalent_wavevectors": 4, "frequency_cm-1": 91, "speed_km_per_s": 6.2, "lifetime_ps": 3.9, "percent_of_heat": 2.4}, {"branch": 3, "at": "q = (0, 1/5, 0)", "equivalent_wavevectors": 2, "frequency_cm-1": 58, "speed_km_per_s": 7.0, "lifetime_ps": 5.9, "percent_of_heat": 2.3}], "heat_capacity_weighted_anharmonic_linewidth_percent_of_frequency": 3.3, "cubic_forces_at_classical_thermal_displacements_percent_of_harmonic": 21, "four_phonon_percent_of_heat_carrying_phonons_scattering": 8, "tunnelling_percent_of_conductivity": 24}, "structure": {"cell": {"a": 6.602, "b": 8.388, "c": 9.457, "beta": 100.71}, "sites": [["Mg", "4e", 0.1469, 0.1215, 0.4637], ["Mg", "4e", 0.3077, 0.1105, 0.1811], ["V", "4e", 0.1931, 0.02, 0.8143], ["V", "4e", 0.3595, 0.7419, 0.0308], ["O", "4e", 0.0288, 0.0781, 0.2472], ["O", "4e", 0.149, 0.6216, 0.9956], ["O", "4e", 0.1718, 0.1309, 0.9598], ["O", "4e", 0.2519, 0.1406, 0.6845], ["O", "4e", 0.3226, 0.6278, 0.652], ["O", "4e", 0.3917, 0.6297, 0.3767], ["O", "4e", 0.4295, 0.1307, 0.399]], "relaxed_in": "r²SCAN", "starting_structure": "a measured one from the Crystallography Open Database"}, "ground_state": {"method": "r²SCAN", "program": "dft", "energy_above_hull_meV_per_atom": 0, "magnetic_order": "none"}, "notes_on_the_results": {"notes": ["The direction of the lowest principal value lies 39° from a.", "The conductivity would be 8% higher without four-phonon scattering, and unchanged in the relaxation-time approximation.", "Our own correction for the longest sound waves, which phono3py's mesh samples poorly, gives 14% of the conductivity.", "The grains' walls are taken to scatter every phonon. The conductivity in grains includes 0.87 W/(m K) of tunnelling, which was calculated again with the walls' scattering added to the modes' widths. The values by axis within one grain include tunnelling.", "Tunnelling isn't calculated again for the mean values without four-phonon scattering and with one isotope of each element, but is held at 0.87 W/(m K).", "By the fitted force constants, the lowest optical mode at Γ is 118 cm⁻¹, with 44% of its kinetic energy on V (25% on V1 and 19% on V2), 42% on O and 14% on Mg (10% on Mg2); and the lowest mode of the waves that double the cell, at q = (0, 0, 1/2), is 67 cm⁻¹, moving the atoms mostly along a, with 42% of its kinetic energy on O, 40% on V (21% on V1 and 19% on V2) and 18% on Mg. A mode can be low because its atoms are heavy, so these shares needn't show which atom is held most loosely.", "A separate calculation of its harmonic spectrum, by frozen waves, found no imaginary mode at its own wavevectors."]}, "run_times": {"this_property": ["Drawing of randomly displaced supercells: 6 s on 4 vCPUs (AMD EPYC).", "r²SCAN single point, 74 runs: from 14 s (220 atoms, 1 k-point) to 92 s (220 atoms, 4 k-points) on 16 vCPUs, summing to 44 min.", "r²SCAN DFPT permittivity and Born charges with their ground state (44 atoms, 24 k-points, further k-points of its own for the field's response): 33 s on 16 vCPUs (AMD EPYC).", "phono3py and FourPhonon, phonon Boltzmann transport with three-phonon scattering and randomly sampled four-phonon processes, after a fit of force constants to given forces (44 atoms, 125 three-phonon q-points): 21 min on 16 vCPUs (AMD EPYC).", "Together these used 18 vCPU-hours."]}}